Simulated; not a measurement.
{"fragment": "C2", "formula": "C2", "face": "MnP-type RhSi(011)", "about": "Part of a network of reactions for the thermal atomic layer deposition of RhSi on itself. The slab was cut from the crystal at rev-vdW-DF2's lattice (a = 5.570, b = 3.107, c = 6.393 Å), and is 7.0 Å thick, with its lowest 50% of atoms held and Si outermost. In rev-vdW-DF2 it had the lowest surface energy of 38 endings of 9 low-index faces that aren't polar, each in its smallest cell, at chemical potentials midway between those of the film's equilibria with its two neighbouring solids. In rev-vdW-DF2's tests of this slab with Cl, CO and an adatom, a finer k-mesh than the energies' moved an energy of adsorption by up to 0.02 eV (1.2%), and more held layers by 0.05 eV (3.8%), where the percentages are of those energies' mean size. The film is taken to be this form of the crystal, though it may grow in another, or be amorphous.", "method": "Plane-wave PAW DFT. rev-vdW-DF2 made the structures and vibrations, from starts that learned potentials proposed, and r²SCAN+rVV10, optB88-vdW and RPBE are single points on those structures. optB88-vdW is close kin to rev-vdW-DF2, so their agreement shows little, and RPBE has no dispersion, so it binds large fragments too weakly. A star marks what is adsorbed. Each fragment is alone in its cell on a clean face, where a film that grows is crowded and rough. Energies are electronic, with no zero-point energy unless they say so. The slab is Rh48Si48, with its lowest 48 atoms held, in a cell of 1.58 nm² by 22.5 Å, with a dipole correction. Its k-mesh is 2×2 shifted for structures and 2×2 shifted for energies, which are extrapolated from a Gaussian smearing of 0.2 eV. Each energy had a search for lower electronic states. rev-vdW-DF2's also tested for a magnet, and the other methods have spin only where it found one. Free molecules and solids were relaxed in rev-vdW-DF2 too, in cells and meshes of their own, and each method has one cutoff for them and the slab. Atoms count as bonded within 1.22 times the sum of their covalent radii plus 0.1 Å, and hollows of different stacking aren't told apart. Wavenumbers are with the slab held still, so by the reduced mass the stretch of a bond to one of its atoms is too low, by up to about half where that atom is much the lighter.", "search": "The learned potential PET-MAD relaxed 40 starts, which were made by docking it at random sites. It then tried 16 changes to the lowest. Another learned potential relaxed 48 more starts. DFT relaxed 2 of the proposed structures.", "known_errors": ["Against 9 binding energies of H, O and small molecules on Ru, Rh and Ir, derived from measurements, the mean absolute error was 0.33 eV (29% of the mean size) in rev-vdW-DF2, 0.49 (43%) in r²SCAN+rVV10, 0.33 (29%) in optB88-vdW and 0.29 (25%) in RPBE. In rev-vdW-DF2, all of them were too strong. RPBE's error is mostly that of NH₃ and two alkanes, which it binds too weakly or not at all. In rev-vdW-DF2, 7 differences between them of over 0.2 eV (0.61 on average) were 25% off, and 100% had the right sign. So rev-vdW-DF2 missed our pass mark (0.2 eV and 25%, with differences under 50% off and 85% right in sign). Trends between faces are barely tested. No measured case had a halogen, a precursor or a large ligand, or was on Mo or a compound.", "No measured case had B, Si, P, a bare cluster or a C–C scission, and the error in an energy of formation grows with each atom.", "A random 75 early fragments were searched again, about three times as hard and from another seed. In rev-vdW-DF2 that found a state over 0.1 eV lower (3% of a mean formation energy) in 6 of them, by at most 0.8 eV. The larger ones among them had had about 50 to 65 starts on PET-MAD, where later ones have 112."], "formation_energy_eV": {"reaction": "2 CH4(g) → C2* + 4 H2(g)", "rev-vdW-DF2": 4.51, "r²SCAN+rVV10": 4.77, "optB88-vdW": 4.47, "RPBE": 5.0, "range": "0.53 eV, 11% of their mean size (0.30 eV without RPBE)", "signs": "agree"}, "formation_energy_per_atom_eV": {"rev-vdW-DF2": 2.26, "r²SCAN+rVV10": 2.39, "optB88-vdW": 2.23, "RPBE": 2.5}, "in_rev-vdW-DF2": {"bonded": "C to 2 Rh and 1 Si (×2)", "bonds_to_the_slab_Å": {"C1–Si(s)": [1.8], "C1–Rh(s)": [2.28, 2.41], "C2–Si(s)": [1.79], "C2–Rh(s)": [2.31, 2.42]}, "own_bonds_Å": {"C1–C2": 1.3}, "bader_charge_e": -1.71, "bader_charges_e": {"C1": -0.85, "C2": -0.86}, "work_function_eV": {"clean": 4.84, "with_it": 4.88}, "d_band_centre_of_the_bonded_atoms_when_clean_eV": -2.06, "largest_move_of_a_slab_atom_Å": 0.31, "wavenumbers_cm-1": "187 282 318 444 644 1631", "poses_and_their_eV_above_it_on_the_structures_mesh": [["C to 2 Rh and 1 Si (×2)", 0.0], ["C to 2 Rh; C to 1 Rh and 1 Si", 0.17]], "structure_Å": "C1 0.00 0.00 1.26; C2 -0.23 -1.28 1.27; Rh(s) 1.10 -1.04 -0.61; Rh(s) -1.47 -0.15 -0.47; Si(s) 0.58 1.30 0.16; Si(s) -0.92 -2.53 0.18"}, "run_times": ["a search for a fragment's poses with the learned potential PET-MAD (98 atoms): 117 s on 16 vCPUs (AMD EPYC).", "relaxations with a learned potential, and not DFT (98 atoms): 3 s on one shared H100.", "rev-vdW-DF2 relaxation of a slab, 3 runs (96 to 98 atoms): 34 to 80 s each on 16 vCPUs (AMD EPYC).", "rev-vdW-DF2 single point on a slab, with a search for lower electronic states, 3 runs (96 to 98 atoms): 20 to 264 s each on 16 vCPUs (AMD EPYC).", "r²SCAN+rVV10 single point on a slab, with a search for lower electronic states, 2 runs (96 to 98 atoms): 98 to 153 s each on 16 vCPUs (AMD EPYC).", "optB88-vdW single point on a slab, with a search for lower electronic states, 2 runs (96 to 98 atoms): 34 to 225 s each on 16 vCPUs (AMD EPYC, Intel Xeon).", "RPBE single point on a slab, with a search for lower electronic states, 2 runs (96 to 98 atoms): 19 to 50 s each on 16 vCPUs (AMD EPYC, Intel Xeon).", "rev-vdW-DF2 force constants of an adsorbate by finite differences in the DFT code (98 atoms): 247 s on 16 vCPUs (AMD EPYC)."]}